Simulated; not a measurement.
{"formula": "ZnGa2Se3S", "space_group": "P1", "property": "second-order optical susceptibility", "method": {"name": "r²SCAN perturbation theory to third order, for the electrons at low frequency with the ions held", "program": "The DFT code, with our own scripts for the figures over directions", "known_error": "In our tests on 17 crystals with gaps over 1.5 eV in r²SCAN, a main entry was typically 15% from the one measured with infrared light and at worst 3 times it, in NaNO₂, and small entries were far rougher."}, "notes": ["The response has local fields but no excitons, and keeps r²SCAN's own gap, which is about 2.2 eV on its k-mesh, though a mesh can miss the band edges.", "d is half of χ⁽²⁾, in Voigt's notation with x along a, y along b and z normal to both. Symmetry, and Kleinman's at low frequency, gives the entries that aren't listed, and all change sign in the inverted crystal.", "A powder's d is Kurtz and Perry's root mean square over orientations, which ignores phase matching. The largest d is a size, without its sign.", "The remaining notes are on the crystal's structure and ground state.", "The gap in r²SCAN is typically 20 to 30% too narrow, by our tests."], "values": {"powder_d_pm_per_V": 25.3, "largest_d_with_pump_and_harmonic_polarised_alike_pm_per_V": 37.5, "light_polarised_for_that_d": "at θ = 53° from z and φ = 48° from x", "d_pm_per_V": {"d14": -29.7, "d32": -2.84, "d23": -2.57, "d31": 2.31, "d13": -2.02, "d22": -1.89, "d16": 1.65, "d11": -1.0, "d33": -0.9, "d12": -0.38}, "refractive_indices_for_light_polarised": {"at θ = 74° from z and φ = −74° from x": 2.52, "at θ = 89° from z and φ = 16° from x": 2.528, "at θ = 16° from z and φ = 108° from x": 2.557}, "miller_ratio_pm_per_V": 0.158}, "structure": {"cell": {"a": 5.497, "b": 5.516, "c": 6.636, "alpha": 114.56, "beta": 113.7, "gamma": 90.62}, "sites": [["Zn", "1a", 0, 0, 0], ["Ga", "1a", 0.5117, 0.5116, 0.0023], ["Ga", "1a", 0.7547, 0.2665, 0.51], ["Se", "1a", 0.1374, 0.1189, 0.7362], ["Se", "1a", 0.3802, 0.8766, 0.2702], ["Se", "1a", 0.8995, 0.4077, 0.2699], ["S", "1a", 0.6274, 0.6269, 0.7513]], "relaxed_in": "r²SCAN", "starting_structure": "a calculated one from the Open Quantum Materials Database"}, "ground_state": {"method": "r²SCAN", "program": "dft", "energy_above_hull_meV_per_atom": 4, "magnetic_order": "none"}, "notes_on_the_results": {"notes": ["Miller's ratio is the powder's d over the cube of the mean linear susceptibility. The run bounds its own numerical error at 0.02 pm/V in an entry of d."]}, "run_times": {"this_property": ["r²SCAN DFPT Raman tensors and χ⁽²⁾ with their ground state (7 atoms, 80 k-points, 294-point k-mesh for the density and further k-points of its own for the field's response): 7.5 min on 16 vCPUs (AMD EPYC)."]}}